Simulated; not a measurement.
{"formula": "ScCu5Ga2", "space_group": "P4/mmm", "property": "optical response and colour of a metal", "method": {"name": "r²SCAN", "program": "dft", "known_error": "In our tests on 21 metals, its reflectance near 633 nm missed the measured one by 4 percentage points in the median, but by 19 to 28 in copper, TiN and AuAl₂, and in an earlier test by 38 in VN."}, "notes": ["The spectrum is that of independent particles, without local fields or spin–orbit coupling. The free electrons' damping isn't calculated, but taken as 0.1 eV. The transitions between bands are smeared by 0.1 eV, and their lifetimes, which would smooth peaks and dips, are left out.", "A reflectance is a flat surface's at normal incidence, and the colour is that of its mirror reflection in daylight. They and ε are means over polarisations. The film is free-standing and has that mean ε, and the sunlight is AM1.5G. The sphere is far smaller than the wavelength, and a value for a range is a mean over photon energy. The dip is the lowest clear local minimum from 390 to 750 nm, and its place is only rough.", "r²SCAN puts the filled d bands of Cu too high, so any transitions from them begin too low, in a true metal by some tenths of an eV.", "The lowest plasmon is taken as the first energy at which ε₁ rises through zero with an ε₂ under 2, or under 5 if that zero is sharp. The strongest peak of energy loss can lie far higher. Over 8 eV ε₁ often grazes zero, so the plasmon can be many eV wide, and another zero could have counted. Its energy hasn't been tested against measurement."], "values": {"unscreened_plasma_energy_of_free_electrons_eV": 5.04, "least_unscreened_plasma_energy_over_polarisations_eV": 4.54, "polarisation_of_plasmon_and_onset": "across c", "lowest_plasmon_eV": 14.13, "interband_onset_eV": null, "reflectance_percent": {"450 nm": 47, "550 nm": 50, "633 nm": 57, "650 nm": 60}, "permittivity_at_633_nm": {"ε1": -6.6, "ε2": 12}, "dip_in_reflectance": {"wavelength_nm": 400, "reflectance_percent": 46}, "interband_ε2": {"0.5 eV": 43, "0.75 eV": 44, "1 eV": 41, "1.25 eV": 37, "1.5 eV": 30, "2 eV": 12, "3 eV": 13, "5 eV": 6.2}, "plasmonic_quality_−ε1/ε2_at_633_nm": 0.53, "colour_CIELAB": {"L*": 77, "a*": 2, "b*": 4, "C*": 4}, "sunlight_absorbed_by_an_opaque_piece_percent": 39, "daylight_through_a_10_nm_film_percent": 32, "width_of_hyperbolic_range_eV": 0.0, "absorption_of_a_small_sphere_in_water_um2_per_um3": {"400 to 700 nm": 17, "700 to 1350 nm": 4.7}, "mean_interband_ε2_from_800_to_2500_nm": 40}, "structure": {"cell": {"a": 4.242, "c": 5.974}, "sites": [["Sc", "1a", 0, 0, 0], ["Cu", "1d", 0.5, 0.5, 0.5], ["Cu", "4i", 0, 0.5, 0.271], ["Ga", "1b", 0, 0, 0.5], ["Ga", "1c", 0.5, 0.5, 0]], "relaxed_in": "r²SCAN", "starting_structure": "a calculated one from the Open Quantum Materials Database"}, "ground_state": {"method": "r²SCAN", "program": "dft", "energy_above_hull_meV_per_atom": 77, "magnetic_order": "none"}, "notes_on_the_results": {"notes": ["The free electrons' plasma energy is 5.04 eV (5.3 across c and 4.5 along c). The plasmon is given for light polarised across c, where the crystal conducts best. That polarisation's ε₁ first rises through zero at 2.03 eV, but with an ε₂ of 11 that is too damped to count as a plasmon. The lowest zero that is sharp, or has little loss, is the plasmon at 14.13 eV.", "Up to 8 eV, the mean ε₂ of the transitions between bands has a local peak of 16 at 3.4 eV. For light polarised across c, the ε₂ of the transitions between bands is already over 1 at 0.3 eV, the lowest energy that is looked at, so no onset is given. A clear window, in which it stays under 1 just above the plasmon, is looked for only where the plasmon lies under 5 eV.", "At 633 nm, by axis, ε is −2.1 + 11i across c and −16 + 14i along c. Depending on the polarisation, it reflects 49% across c and 74% along c, a contrast of 25 points.", "The absorption of a small sphere of it in water has no strong, clear peak between 0.5 and 5 eV, but rises to 82 μm² per μm³ by 5 eV. The sphere's plasmon needs ε₁ near −3.5 and a small ε₂.", "From 2.03 eV to 3.48 eV, ε₁ is negative for one polarisation and positive for another, and that is the widest of several such stretches. But to count as hyperbolic it has to be larger in size than ε₂ in both, and no such range is 0.05 eV wide. Within that stretch it comes nearest at 2.68 eV, where ε is 3.7 + 14i across c and −3.8 + 12i along c."]}, "run_times": {"this_property": ["r²SCAN single point with independent-particle optics (8 atoms, 500 k-points, 109 bands, k·p interpolation between the k-points): 63 s on 4 vCPUs (AMD EPYC)."]}}